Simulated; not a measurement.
{"series": "Capture at the (+1/0) level of F_i in 4H-SiC, alone and with a neighbouring defect", "what_changes": "the neighbour", "about": "These values are gathered from the members' own records, and the series may have further members that aren't given here. A pair of members is compared in the methods that have both. The methods disagree on it if two put it in opposite orders, each by more than any stated margin, and it's otherwise too close to tell if one is within that margin. Signs are counted likewise. A percentage is null where the mean size is within the margin. Agreement between methods doesn't show that they're right.", "quantities": [{"quantity": "the level above the valence band, in eV", "methods_and_checks": ["DFT, in supercells of 120 to 224 sites, with the screened hybrid HSE06, r²SCAN with 1/ε∞ of exact exchange (DD-r²SCAN), the middle-range hybrid HISS and plain r²SCAN. Each has its own band edges and its own curves, along the line between the two charges' minima. A small v is a vacancy. HSE06's levels passed their lab check, missing 55 measured ones, mostly in Si, Ge and GaN, by 0.13 eV on average (10% of the gap), while HISS's and r²SCAN's failed it. HSE06's differences within a host missed by 0.14 eV, nearly their own mean size, its only three in oxides were about 0.4 eV too shallow, and no gate oxide or silicon nitride was checked."], "members": [{"member": "v_Si–F_i", "note": "It lies on the hexagonal site of Si. Its own record has further notes. The search for starts, in HSE06 or r²SCAN, met a state well under its own lowest v_Si–F_i(+1), at this charge or another, in which the host had rearranged further or another defect had formed. That state wasn't taken as a start.", "HSE06": 0.28, "DD-r²SCAN": 0.29, "HISS": 0.37, "r²SCAN": 0.02}, {"member": "B_C–F_i", "note": "It lies on the quasi-cubic site of C. Its own record has further notes.", "HSE06": 0.52, "DD-r²SCAN": 0.67, "HISS": 0.75, "r²SCAN": 0.23}, {"member": "C_Si–F_i", "note": "It lies on the hexagonal site of Si. 0 is never the stable charge.", "HSE06": 1.87, "DD-r²SCAN": 1.92, "HISS": 2.09}, {"member": "C_i–F_i", "HSE06": 1.75, "DD-r²SCAN": 1.8, "HISS": 1.95, "r²SCAN": 1.34}, {"member": "F_i–O_i", "note": "0 is never the stable charge. Its own record has further notes.", "DD-r²SCAN": 1.45, "HISS": 1.79, "r²SCAN": 0.89}, {"member": "O_C–F_i", "note": "It lies on the quasi-cubic site of C.", "HSE06": 2.88, "DD-r²SCAN": 3.02, "HISS": 3.32, "r²SCAN": 2.4}, {"member": "F_C–F_i", "note": "It lies on the quasi-cubic site of C.", "HSE06": 2.72, "DD-r²SCAN": 2.95, "HISS": 3.25, "r²SCAN": 2.26}, {"member": "Mg_Si–F_i", "note": "It lies on the quasi-cubic site of Si. Its own record has further notes.", "HSE06": 0.48, "HISS": 0.73, "r²SCAN": 0.24}, {"member": "Si_C–F_i", "note": "It lies on the hexagonal site of C. 0 is never the stable charge. Its own record has further notes.", "HSE06": 1.88, "DD-r²SCAN": 1.97, "HISS": 2.27, "r²SCAN": 1.36}, {"member": "S_C–F_i", "note": "It lies on the hexagonal site of C.", "HSE06": 2.89, "DD-r²SCAN": 2.99, "HISS": 3.33, "r²SCAN": 2.39}, {"member": "Cl_C–F_i", "note": "It lies on the hexagonal site of C. Its own record has further notes.", "HSE06": 2.52, "DD-r²SCAN": 2.7, "HISS": 2.94, "r²SCAN": 2.09}, {"member": "Sc_Si–F_i", "note": "It lies on the quasi-cubic site of Si. Its own record has further notes.", "DD-r²SCAN": 0.61, "HISS": 0.68, "r²SCAN": 0.18}, {"member": "Ti_Si–F_i", "note": "It lies on the quasi-cubic site of Si. 0 is never the stable charge.", "HSE06": 2.42, "DD-r²SCAN": 2.55, "HISS": 2.56, "r²SCAN": 2.1}]}, {"quantity": "the mean of the two charges' relaxation energies, in eV", "methods_and_checks": ["DFT, in supercells of 120 to 224 sites, with the screened hybrid HSE06, r²SCAN with 1/ε∞ of exact exchange (DD-r²SCAN), the middle-range hybrid HISS and plain r²SCAN. Each has its own band edges and its own curves, along the line between the two charges' minima. A small v is a vacancy. These missed their lab check: 20 in HSE06, mostly in GaN, were too large by 0.17 eV on average (53% of their mean), as an offset and not a factor, though changes within a host were good to 28%."], "members": [{"member": "v_Si–F_i", "note": "It lies on the hexagonal site of Si. Its own record has further notes.", "HSE06": 0.34, "DD-r²SCAN": 0.34, "HISS": 0.48, "r²SCAN": 0.2}, {"member": "B_C–F_i", "note": "It lies on the quasi-cubic site of C. Its own record has further notes.", "HSE06": 0.55, "DD-r²SCAN": 0.57, "HISS": 0.68}, {"member": "C_Si–F_i", "note": "It lies on the hexagonal site of Si. 0 is never the stable charge.", "HSE06": 0.62, "r²SCAN": 0.56}, {"member": "C_i–F_i", "HSE06": 0.46, "DD-r²SCAN": 0.47, "HISS": 0.52, "r²SCAN": 0.42}, {"member": "F_i–O_i", "note": "0 is never the stable charge. Its own record has further notes. HSE06's, DD-r²SCAN's, HISS's and r²SCAN's rest on an extended curve.", "HSE06": 2.11, "DD-r²SCAN": 2.21, "HISS": 2.43, "r²SCAN": 1.92}, {"member": "O_C–F_i", "note": "It lies on the quasi-cubic site of C. r²SCAN's rests on an extended curve.", "HSE06": 0.34, "HISS": 0.54, "r²SCAN": 0.35}, {"member": "F_C–F_i", "note": "It lies on the quasi-cubic site of C."}, {"member": "Mg_Si–F_i", "note": "It lies on the quasi-cubic site of Si. Its own record has further notes.", "HSE06": 0.37, "DD-r²SCAN": 0.42, "HISS": 0.56, "r²SCAN": 0.28}, {"member": "Si_C–F_i", "note": "It lies on the hexagonal site of C. 0 is never the stable charge. Its own record has further notes. HSE06's, DD-r²SCAN's, HISS's and r²SCAN's rest on an extended curve."}, {"member": "S_C–F_i", "note": "It lies on the hexagonal site of C. HSE06's, DD-r²SCAN's, HISS's and r²SCAN's rest on an extended curve.", "HSE06": 0.38, "DD-r²SCAN": 0.53, "HISS": 0.58, "r²SCAN": 0.4}, {"member": "Cl_C–F_i", "note": "It lies on the hexagonal site of C. Its own record has further notes.", "HSE06": 0.34, "DD-r²SCAN": 0.4, "r²SCAN": 0.3}, {"member": "Sc_Si–F_i", "note": "It lies on the quasi-cubic site of Si. Its own record has further notes.", "HSE06": 0.44, "DD-r²SCAN": 0.47, "HISS": 0.58, "r²SCAN": 0.35}, {"member": "Ti_Si–F_i", "note": "It lies on the quasi-cubic site of Si. 0 is never the stable charge.", "HSE06": 0.41, "DD-r²SCAN": 0.42, "HISS": 0.48, "r²SCAN": 0.35}]}, {"quantity": "the classical barrier to capturing an electron, in eV, where the level is in the gap and the curves give one under 2.5", "methods_and_checks": ["DFT, in supercells of 120 to 224 sites, with the screened hybrid HSE06, r²SCAN with 1/ε∞ of exact exchange (DD-r²SCAN), the middle-range hybrid HISS and plain r²SCAN. Each has its own band edges and its own curves, along the line between the two charges' minima. A small v is a vacancy. These missed their lab check: half of 16 in HSE06 were 0.12 to 2.3 eV where the measured activation energy is under 0.09, so a high one doesn't show that the real capture is slow."], "members": [{"member": "v_Si–F_i", "note": "It lies on the hexagonal site of Si. Its own record has further notes. HSE06's is over 2.5."}, {"member": "B_C–F_i", "note": "It lies on the quasi-cubic site of C. Its own record has further notes."}, {"member": "C_Si–F_i", "note": "It lies on the hexagonal site of Si. 0 is never the stable charge. DD-r²SCAN's and HISS's rest on an extended curve."}, {"member": "C_i–F_i", "note": "DD-r²SCAN's and r²SCAN's rest on an extended curve."}, {"member": "F_i–O_i", "note": "0 is never the stable charge. Its own record has further notes. HSE06's, DD-r²SCAN's, HISS's and r²SCAN's rest on an extended curve.", "DD-r²SCAN": 0.07, "r²SCAN": 0.09}, {"member": "O_C–F_i", "note": "It lies on the quasi-cubic site of C. HSE06's, DD-r²SCAN's, HISS's and r²SCAN's rest on an extended curve.", "HSE06": 0.01, "DD-r²SCAN": 0.08, "HISS": 0.01, "r²SCAN": 0.0}, {"member": "F_C–F_i", "note": "It lies on the quasi-cubic site of C.", "r²SCAN": 0.09}, {"member": "Mg_Si–F_i", "note": "It lies on the quasi-cubic site of Si. Its own record has further notes. HSE06's is over 2.5."}, {"member": "Si_C–F_i", "note": "It lies on the hexagonal site of C. 0 is never the stable charge. Its own record has further notes. HSE06's, DD-r²SCAN's, HISS's and r²SCAN's rest on an extended curve.", "DD-r²SCAN": 0.09, "HISS": 0.0}, {"member": "S_C–F_i", "note": "It lies on the hexagonal site of C. HSE06's, DD-r²SCAN's, HISS's and r²SCAN's rest on an extended curve.", "HSE06": 0.0, "DD-r²SCAN": 0.01, "HISS": 0.01, "r²SCAN": 0.0}, {"member": "Cl_C–F_i", "note": "It lies on the hexagonal site of C. Its own record has further notes. HSE06's is not found, as the level stops moving."}, {"member": "Sc_Si–F_i", "note": "It lies on the quasi-cubic site of Si. Its own record has further notes. HSE06's is over 2.5."}, {"member": "Ti_Si–F_i", "note": "It lies on the quasi-cubic site of Si. 0 is never the stable charge. HSE06's, DD-r²SCAN's, HISS's and r²SCAN's rest on an extended curve.", "HSE06": 0.08, "r²SCAN": 0.03}]}, {"quantity": "the classical barrier to capturing a hole, in eV, where the level is in the gap and the curves give one under 2.5", "methods_and_checks": ["DFT, in supercells of 120 to 224 sites, with the screened hybrid HSE06, r²SCAN with 1/ε∞ of exact exchange (DD-r²SCAN), the middle-range hybrid HISS and plain r²SCAN. Each has its own band edges and its own curves, along the line between the two charges' minima. A small v is a vacancy. These missed their lab check: half of 16 in HSE06 were 0.12 to 2.3 eV where the measured activation energy is under 0.09, so a high one doesn't show that the real capture is slow."], "members": [{"member": "v_Si–F_i", "note": "It lies on the hexagonal site of Si. Its own record has further notes. HSE06's rests on an extended curve.", "HSE06": 0.0, "DD-r²SCAN": 0.0, "HISS": 0.0, "r²SCAN": 0.04}, {"member": "B_C–F_i", "note": "It lies on the quasi-cubic site of C. Its own record has further notes. HSE06's, DD-r²SCAN's, HISS's and r²SCAN's rest on an extended curve.", "HSE06": 0.0, "DD-r²SCAN": 0.01, "HISS": 0.01, "r²SCAN": 0.02}, {"member": "C_Si–F_i", "note": "It lies on the hexagonal site of Si. 0 is never the stable charge."}, {"member": "C_i–F_i"}, {"member": "F_i–O_i", "note": "0 is never the stable charge. Its own record has further notes.", "HSE06": 0.03, "DD-r²SCAN": 0.02, "HISS": 0.01}, {"member": "O_C–F_i", "note": "It lies on the quasi-cubic site of C. HSE06's is over 2.5."}, {"member": "F_C–F_i", "note": "It lies on the quasi-cubic site of C. HSE06's is over 2.5."}, {"member": "Mg_Si–F_i", "note": "It lies on the quasi-cubic site of Si. Its own record has further notes. In HISS the carrier moves to other atoms on the way to the valence band, and the curves follow it.", "HSE06": 0.03, "r²SCAN": 0.0}, {"member": "Si_C–F_i", "note": "It lies on the hexagonal site of C. 0 is never the stable charge. Its own record has further notes.", "r²SCAN": 0.02}, {"member": "S_C–F_i", "note": "It lies on the hexagonal site of C."}, {"member": "Cl_C–F_i", "note": "It lies on the hexagonal site of C. Its own record has further notes. HSE06's, DD-r²SCAN's, HISS's and r²SCAN's rest on an extended curve."}, {"member": "Sc_Si–F_i", "note": "It lies on the quasi-cubic site of Si. Its own record has further notes. HSE06's, DD-r²SCAN's and HISS's rest on an extended curve.", "HSE06": 0.0, "DD-r²SCAN": 0.0, "HISS": 0.0, "r²SCAN": 0.03}, {"member": "Ti_Si–F_i", "note": "It lies on the quasi-cubic site of Si. 0 is never the stable charge. HSE06's is over 2.5."}]}]}